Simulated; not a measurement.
{"formula": "Nb4Au", "space_group": "Fmmm", "property": "plasma frequency and Fermi velocity", "method": {"name": "r²SCAN", "program": "The DFT code and BoltzTraP2 26.3.1", "known_error": "In our tests on 28 metals, its plasma frequencies missed the measured ones by 13% in the median and were mostly too high, most of all in the magnets Fe and FeSn, at 1.7 and 2.6 times the measured."}, "notes": ["BoltzTraP2 interpolated the bands from 2643 irreducible k-points. The sums over the Fermi surface are at 300 K, without spin–orbit coupling. The plasma frequency is Drude's, unscreened. All electrons are taken to have one mean free path λ, which isn't calculated. Correlations that make electrons heavier are left out."], "structure": {"cell": {"a": 3.437, "b": 4.411, "c": 23.448}, "sites": [["Nb", "8i", 0, 0, 0.199], ["Nb", "8i", 0, 0, 0.4011], ["Au", "4a", 0, 0, 0]], "relaxed_in": "r²SCAN", "starting_structure": "a calculated one, made by putting other elements into a structure from the Materials Project or the Crystallography Open Database and relaxing it with the learned potential PET-OMat"}, "values": {"plasma_frequency_eV": 5.61, "rms_fermi_velocity_1e5_m_per_s": 4.85, "resistivity_times_mean_free_path_1e-16_ohm_m2": 8.59, "lowest_plasma_frequency_eV": 3.78, "highest_plasma_frequency_eV": 6.73, "resistivity_times_mean_free_path_along_best_axis_1e-16_ohm_m2": 5.8, "resistivity_times_mean_free_path_along_worst_axis_1e-16_ohm_m2": 18.2}, "ground_state": {"method": "r²SCAN", "program": "dft", "energy_above_hull_meV_per_atom": 35, "magnetic_order": "none"}, "notes_on_the_results": {"notes": ["The plasma frequency is 6.73 eV along a, 5.91 along b and 3.78 along c, with a root mean square of 5.61. On their own k-mesh, these sums have 0.91 states per eV and atom at the Fermi level.", "The resistivity times λ is 5.80 × 10⁻¹⁶ Ω m² along a, 8.20 along b and 18.2 along c, with a harmonic mean of 8.59."]}, "run_times": {"this_property": ["r²SCAN single point with band energies, 5 runs (5 atoms, 513 k-points): from 13 s (bands at 154 k-points) to 22 s (bands at 320 k-points) on 4 vCPUs (AMD EPYC), summing to 94 s.", "r²SCAN single point with band energies, 3 runs (5 atoms, 513 k-points): from 14 s (bands at 1,322 k-points) to 16 s (bands at 1,013 k-points) on 16 vCPUs (AMD EPYC), summing to 44 s.", "BoltzTraP2, band interpolation and Boltzmann transport, 4 runs (5 atoms): from 8 s (6 bands, 154 irreducible k-points) to 56 s (7 bands, 2,643 irreducible k-points) on 4 vCPUs (AMD EPYC), summing to 91 s.", "Together these used 24 vCPU-minutes."]}}